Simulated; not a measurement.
{"formula": "La3Sn", "space_group": "I4/mmm", "property": "Mössbauer parameters", "of": {"nucleus": "119Sn"}, "method": {"name": "r²SCAN", "program": "dft", "known_error": "In our tests its isomer shifts missed 27 measured ones by 0.12 mm/s on average, and its splittings were typically a quarter off, and too large for tin(II)."}, "notes": ["The parameters are for atoms at rest. Velocities are for the γ ray of 23.87 keV. The splitting has the sign of eQVzz, for the excited level's tabulated quadrupole moment Q of −132 mb (Stone, IAEA, INDC(NDS)-0833, 2021).", "The hyperfine field rests on the calculated magnetic order, leaves out its orbital and dipolar parts, and isn't given as a value. At Sb in Pd₂MnSb it was 15% too large (Phys. Rev. C 13, OSTI 7362589).", "The isomer shift is against CaSnO₃ or SnO₂, from the density at the nucleus by a straight line that is fitted to the measured shifts of 27 sites. How well it ranks similar crystals hasn't been tested.", "Spin–orbit coupling is left out, which can move the gradients at and beside Sn. In our tests it moved some heavy elements' by next to nothing, and Bi's in Bi₂Se₃ by over half.", "The gradients are those of the magnetic state, whose order, uneven filling of the orbitals or slight distortion can give a site a gradient or an asymmetry that the structure's symmetry forbids."], "caution": "The crystal's structure or ground state is in some doubt; see the notes after the results.", "structure": {"cell": {"a": 4.96, "c": 10.464}, "sites": [["La", "2a", 0, 0, 0], ["La", "4d", 0, 0.5, 0.25], ["Sn", "2b", 0, 0, 0.5]], "relaxed_in": "r²SCAN", "starting_structure": "a calculated one from the Alexandria database"}, "values": {"sites": {"Sn": {"isomer_shift_mm_per_s": 1.81, "quadrupole_splitting_mm_per_s": -0.58, "Vzz_1e21_V_per_m2": 7.03, "asymmetry": 0, "Vzz_axis": "along c", "contact_hyperfine_field_T": null}}}, "ground_state": {"method": "r²SCAN", "program": "dft", "energy_above_hull_meV_per_atom": 39, "magnetic_order": "antiferromagnetic"}, "notes_on_the_results": {"notes": ["At Sn the calculation gives a contact hyperfine field of size 10.4 T.", "By Löwdin's projections, Sn's valence shell holds 1.37 s and 2.97 p electrons, of which the p orbital along the axis of Vzz holds 0.92 electrons, and the two across it 1.02 each on average. These counts move charge from anions to cations, so they compare only between sites with like neighbours, and to about 0.03 electron. In our tests an imbalance of under 0.2 electron followed the gradient poorly. In a few test crystals an s electron was worth about +3.6 mm/s of shift, and a p electron −0.4.", "The remaining notes are on the crystal's structure and ground state.", "The crystal lies 39 meV per atom above another structure of this formula, one from the Materials Project in space group Pm-3m.", "DFT often gives a metal weak moments that the real one lacks, so this one's may not be real."]}, "run_times": {"this_property": ["r²SCAN single point with electric field gradients, 2 runs (8 atoms, spin-polarised): 13 s (726 k-points) and 46 s (1,568 k-points) on 16 vCPUs.", "r²SCAN single point (8 atoms, 800 k-points, spin-polarised): 33 s on 16 vCPUs (Intel Xeon).", "Together these used 25 vCPU-minutes."]}}